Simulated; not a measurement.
{"formula": "RbCdAuSe2", "space_group": "Cmme", "property": "electric field gradients and quadrupole couplings", "method": {"name": "r²SCAN+rVV10", "program": "dft", "known_error": "These runs use's own PAW data, which differ from the ground state's."}, "notes": ["The gradients are for atoms at rest. Vzz is the tensor's principal value of largest size. A coupling is the size of eQVzz/h, for the isotope's tabulated quadrupole moment Q (Stone, IAEA, INDC(NDS)-0833, 2021).", "Spin–orbit coupling is left out, which can move the gradients at and beside Au. In our tests it moved some heavy elements' by next to nothing, and Bi's in Bi₂Se₃ by over half.", "The remaining notes are on the crystal's structure and ground state.", "The gap in r²SCAN+rVV10 is typically 20 to 30% too narrow, by our tests."], "caution": "Some of these results are doubtful; see the notes after them.", "values": {"sites": {"Rb": {"Vzz_1e21_V_per_m2": 1.12, "asymmetry": 0.05, "isotope": "87Rb", "quadrupole_coupling_size_MHz": 3.61, "highest_NQR_line_MHz": 1.81}, "Cd": {"Vzz_1e21_V_per_m2": 5.58, "asymmetry": 0.54}, "Au": {"Vzz_1e21_V_per_m2": -47.6, "asymmetry": 0.45, "Vzz_axis": "towards a neighbouring Se", "isotope": "197Au", "quadrupole_coupling_size_MHz": 629, "highest_NQR_line_MHz": 325}, "Se": {"Vzz_1e21_V_per_m2": -9.48, "asymmetry": 0.98}}}, "structure": {"cell": {"a": 6.566, "b": 14.191, "c": 6.123}, "sites": [["Rb", "4g", 0, 0.25, 0.2733], ["Cd", "4a", 0.25, 0, 0], ["Au", "4d", 0, 0, 0.5], ["Se", "8m", 0, 0.1196, 0.7842]], "relaxed_in": "r²SCAN+rVV10", "starting_structure": "a calculated one from the Alexandria database"}, "ground_state": {"method": "r²SCAN+rVV10", "program": "dft", "energy_above_hull_meV_per_atom": 0, "magnetic_order": "none"}, "notes_on_the_results": {"notes": ["By Löwdin's projections in the DFT code, Au's d orbitals hold 9.74 electrons, and dxy + dx²−y² − (dxz + dyz)/2 − dz² is +0.20, with z along the axis of Vzz. These counts move charge from anions to cations, so they compare only between sites with like neighbours, and to about 0.03 electron. A positive imbalance makes Vzz more positive, but uneven p orbitals, which aren't counted, often outweigh it.", "The gradient at Au is less sure than the known error says. Those of linear gold(I) were 11 to 38% too small, and those of square-planar gold(III) up to 1.9 mm/s off, most of all where the measured one is near zero.", "Where the asymmetry is near 1, Vzz's sign and axis say little.", "The remaining notes are on the crystal's structure and ground state.", "The crystal's relaxation moved far from the starting structure.", "The crystal's relaxation began in space group P2/c with 10 atoms in the primitive cell, and ended within 0.03 Å of the higher symmetry of space group Cmme."]}, "run_times": {"this_property": ["r²SCAN+rVV10 single point with electric field gradients (10 atoms, 150 k-points): 47 s on 4 vCPUs (Intel Xeon).", "r²SCAN+rVV10 single point (10 atoms, 150 k-points): 13 s on 16 vCPUs (Intel Xeon).", "Together these used 6.6 vCPU-minutes."]}}